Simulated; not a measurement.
{"formula": "CuSe2O5", "space_group": "C2/c", "property": "electronic permittivity and Born charges", "method": {"name": "HSE06 perturbation theory, with the ions held, on the structure from r²SCAN+rVV10, in its magnetic order", "program": "dft", "known_error": "In our tests of HSE06 on 15 magnetic insulators, beside four in which it gave no value or didn't finish, the electronic permittivity was typically 6% from the measured one, and no crystal's mean error was much over 10%, except in two compounds of Eu, whose values were 20 and 51% too high, but no tested crystal was made of layers or chains."}, "notes": ["The indices and the reflectance, at normal incidence, hold well below the gap and above the vibrations, and the polarisability is by Clausius and Mossotti's relation. A single permittivity is a mean over directions, and the single index and the reflectance follow from the mean electronic permittivity. The principal indices are listed lowest first, and the birefringence is their spread.", "Tensors have x along a and y in the plane of a and b, and a Born tensor is that of the atom at its site's listed position, with a row for each direction of the field. An element's sites are numbered in the structure's order.", "The structure's stability wasn't tested in HSE06.", "The remaining notes are on the crystal's structure and ground state.", "Without a U, the gap in r²SCAN+rVV10 of a compound with moments on an open d shell can be several times too narrow.", "r²SCAN+rVV10 can choose the wrong magnetic order, or give one to a crystal that really has none."], "values": {"electronic_permittivity": 3.63, "refractive_index": 1.91, "principal_refractive_indices": [1.832, 1.918, 1.967], "birefringence": 0.135, "reflectance_below_the_gap": 0.097, "electronic_polarisability_Å3_per_formula_unit": 12.1, "electronic_permittivity_tensor": [[3.68, 0, 0.01], [0, 3.36, 0], [0.01, 0, 3.87]], "born_charges_e": [{"site": "Cu", "mean": 2.08, "tensor": [[1.79, -0.49, -0.12], [-0.12, 2.59, 0.19], [-0.03, 0.89, 1.86]]}, {"site": "Se", "mean": 3.02, "tensor": [[3.14, -1.08, -0.03], [-0.49, 2.13, -0.14], [-0.17, -0.53, 3.8]]}, {"site": "O1", "mean": -1.89, "tensor": [[-2.93, 0, -0.79], [0, -1.35, 0], [-0.78, 0, -1.4]]}, {"site": "O2", "mean": -1.51, "tensor": [[-0.97, 0.46, 0.48], [-0.15, -1.42, -0.5], [-0.1, -0.99, -2.14]]}, {"site": "O3", "mean": -1.6, "tensor": [[-1.6, -0.19, 0.01], [-0.44, -1.33, 0.17], [0.67, 1.1, -1.88]]}]}, "structure": {"cell": {"a": 12.251, "b": 4.916, "c": 7.763, "beta": 112.13}, "sites": [["Cu", "4a", 0, 0, 0], ["Se", "8f", 0.1417, 0.4395, 0.3323], ["O", "4e", 0, 0.6198, 0.25], ["O", "8f", 0.1261, 0.2307, 0.1549], ["O", "8f", 0.1268, 0.2298, 0.4937]], "relaxed_in": "r²SCAN+rVV10", "starting_structure": "a measured one from the Crystallography Open Database"}, "ground_state": {"method": "r²SCAN+rVV10", "program": "dft", "energy_above_hull_meV_per_atom": 0, "magnetic_order": "antiferromagnetic"}, "run_times": {"this_property": ["HSE06 single point (32 atoms, 12 k-points, spin-polarised): 50 s on 16 vCPUs (AMD EPYC).", "HSE06 DFPT permittivity and Born charges with their ground state (32 atoms, 12 k-points, spin-polarised): 18 min on 32 vCPUs (AMD EPYC).", "Together these used 10 vCPU-hours."]}}